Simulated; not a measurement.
{"material": "amorphous Mg₀.₅Si₀.₅O₀.₉₁N₀.₃₉ on GaN", "family": "amorphous insulators on GaN and silicon carbide", "design": {"channel": "GaN", "host": "Mg", "guest": "Si", "share": 0.5, "nitrogen": 0.3}, "what": "one periodic stack of amorphous Mg₀.₅Si₀.₅O₀.₉₁N₀.₃₉ and GaN(0001), with two interfaces", "formula": "Ga120Mg30H18N146O60Si30", "method": "Quenched from the melt with the learned potential PET-MAD, and partly relaxed in r²SCAN with the channel's inner planes held. The barriers use this stack's line-up, HSE06 edges for the channel, and dielectric-dependent PBE0 edges for the vibrating glass. The channel is two mirrored halves, whose backs are capped with hydrogen and face each other across a gap.", "check_against_measurements": {"summary": "Barriers for holes were compared with 18 photoemission values from three groups, mostly of simple oxides on GaN. A change of insulator within one group's values was 0.63 eV off, against 1.03 eV for predicting no change, but among the metal oxides alone it was hardly better than predicting no change. Barriers for electrons failed the same check (1.6 eV off, no better than no change), and oxynitrides, the interface's own dipole and the other properties are unchecked.", "properties": {"barrier for holes": {"bar": "missed, with an error in a change of 0.63 eV, where 0.5 was allowed and predicting no change gives 1.03", "least_change_taken_as_resolved": "0.65 eV"}}, "failed": {"barrier for electrons": "an error in a change of 1.63 eV, against a bar of 0.50 and 1.60 for predicting no change"}}, "known_limit": "Against 12 measured cases on GaN and SiC, ten of this method's conduction edges were within about 0.8 eV, as often high as low. MgO's was about 3 eV too low, and that of an oxide of Al and Ti 1.5 eV too high. So a change in the barrier for electrons between insulators was no better than predicting none.", "caveats": ["By our own rule, a cell is partly crystallised if its cations' strongest Bragg peak is over half a perfect crystal's. Glassy ones have 0.15 to 0.4 of it, and some lie between.", "The hybrid's gaps of these glasses can miss those of real films by about 2 eV either way. Silica's is 9.9 eV against a measured 8.9 (Afanas'ev and Stesmans, 2000), and MgO's barriers on GaN are 2.3 eV for holes and 0.1 for electrons, against a measured 1.2 and 2.8 (Supardan and colleagues, 2019)."], "why_null": "On GaN, this method put the conduction edge about 3 eV too low for MgO, and 1.5 eV too high for an oxide of Al and Ti, so it gives no barrier for electrons for insulators like those.", "against_photoemission": "This very pair wasn't compared. In the check's MgO on GaN, the insulator's conduction edge over the channel's valence edge is 2.91 eV below one group's measured value, and the barrier for holes is 1.12 eV above one group's measured value. In the check's SiO₂ on GaN, the barrier for holes is within 0.1 eV of the median of 2 series of measurements (whose values span 1.2 eV). Nitrogen moves the valence edge, and this design may miss by another amount.", "quench_ps": 13.8, "partly_crystallised": false, "strongest_bragg_peak_of_the_cations": 0.16, "barriers_ev": {"electrons": null, "holes": 0.506}, "r2scan_gap_at_one_k_point_ev": 1.088, "largest_force_left_ev_angstrom": 0.124, "structure_from_learned_potential": {"lattice_angstrom": [[9.567, 5.524, 0.0], [-9.567, 5.524, 0.0], [0.0, 0.0, 48.131]], "sites_fractional": [["Ga", 0.0035, 0.511, 0.5843], ["Ga", 0.1636, 0.8326, 0.5831], ["Ga", 0.0026, 0.004, 0.5823], ["Ga", 0.1733, 0.339, 0.5836], ["Ga", 0.3334, 0.6647, 0.5832], ["Ga", 0.3315, 0.1691, 0.5843], ["Ga", 0.4959, 0.5014, 0.5802], ["Ga", 0.6618, 0.8337, 0.581], ["Ga", 0.4993, 0.0048, 0.5817], ["Ga", 0.665, 0.3379, 0.5821], ["Ga", 0.8278, 0.6664, 0.584], ["Ga", 0.83, 0.1701, 0.5825], ["N", 0.1688, 0.6701, 0.5695], ["N", 0.3298, 0.0021, 0.5708], ["N", 0.1672, 0.1698, 0.5695], ["N", 0.3312, 0.4989, 0.5675], ["N", 0.4992, 0.8377, 0.5695], ["N", 0.4954, 0.3325, 0.569], ["N", 0.6622, 0.6697, 0.5687], ["N", 0.8318, 0.0015, 0.571], ["N", 0.6666, 0.1723, 0.5688], ["N", 0.8349, 0.5025, 0.5699], ["N", 0.9963, 0.834, 0.5701], ["N", 0.0018, 0.3385, 0.5723], ["Ga", 0.1669, 0.6669, 0.5291], ["Ga", 0.3323, 0.0004, 0.5293], ["Ga", 0.1677, 0.1678, 0.529], ["Ga", 0.3327, 0.4996, 0.528], ["Ga", 0.4993, 0.8333, 0.5286], ["Ga", 0.4989, 0.3324, 0.5286], ["Ga", 0.6665, 0.6668, 0.5282], ["Ga", 0.8335, 0.0003, 0.5289], ["Ga", 0.6668, 0.1678, 0.5285], ["Ga", 0.8341, 0.5004, 0.5292], ["Ga", 0.9994, 0.8329, 0.5293], ["Ga", 0.0011, 0.335, 0.5299], ["N", 0.0, 0.5, 0.5157], ["N", 0.1667, 0.8333, 0.5157], ["N", 0.0, 0.0, 0.5157], ["N", 0.1667, 0.3333, 0.5157], ["N", 0.3333, 0.6667, 0.5157], ["N", 0.3333, 0.1667, 0.5157], ["N", 0.5, 0.5, 0.5157], ["N", 0.6667, 0.8333, 0.5157], ["N", 0.5, 0.0, 0.5157], ["N", 0.6667, 0.3333, 0.5157], ["N", 0.8333, 0.6667, 0.5157], ["N", 0.8333, 0.1667, 0.5157], ["Ga", 0.0, 0.5, 0.475], ["Ga", 0.1667, 0.8333, 0.475], ["Ga", 0.0, 0.0, 0.475], ["Ga", 0.1667, 0.3333, 0.475], ["Ga", 0.3333, 0.6667, 0.475], ["Ga", 0.3333, 0.1667, 0.475], ["Ga", 0.5, 0.5, 0.475], ["Ga", 0.6667, 0.8333, 0.475], ["Ga", 0.5, 0.0, 0.475], ["Ga", 0.6667, 0.3333, 0.475], ["Ga", 0.8333, 0.6667, 0.475], ["Ga", 0.8333, 0.1667, 0.475], ["N", 0.1667, 0.6667, 0.4617], ["N", 0.3333, 1.0, 0.4617], ["N", 0.1667, 0.1667, 0.4617], ["N", 0.3333, 0.5, 0.4617], ["N", 0.5, 0.8333, 0.4617], ["N", 0.5, 0.3333, 0.4617], ["N", 0.6667, 0.6667, 0.4617], ["N", 0.8333, 1.0, 0.4617], ["N", 0.6667, 0.1667, 0.4617], ["N", 0.8333, 0.5, 0.4617], ["N", 0.0, 0.8333, 0.4617], ["N", 1.0, 0.3333, 0.4617], ["Ga", 0.1667, 0.6667, 0.4211], ["Ga", 0.3333, 1.0, 0.4211], ["Ga", 0.1667, 0.1667, 0.4211], ["Ga", 0.3333, 0.5, 0.4211], ["Ga", 0.5, 0.8333, 0.4211], ["Ga", 0.5, 0.3333, 0.4211], ["Ga", 0.6667, 0.6667, 0.4211], ["Ga", 0.8333, 1.0, 0.4211], ["Ga", 0.6667, 0.1667, 0.4211], ["Ga", 0.8333, 0.5, 0.4211], ["Ga", 0.0, 0.8333, 0.4211], ["Ga", 1.0, 0.3333, 0.4211], ["N", 0.0, 0.5, 0.4078], ["N", 0.1667, 0.8333, 0.4078], ["N", 0.0, 0.0, 0.4078], ["N", 0.1667, 0.3333, 0.4078], ["N", 0.3333, 0.6667, 0.4078], ["N", 0.3333, 0.1667, 0.4078], ["N", 0.5, 0.5, 0.4078], ["N", 0.6667, 0.8333, 0.4078], ["N", 0.5, 0.0, 0.4078], ["N", 0.6667, 0.3333, 0.4078], ["N", 0.8333, 0.6667, 0.4078], ["N", 0.8333, 0.1667, 0.4078], ["Ga", 0.0, 0.5, 0.3671], ["Ga", 0.1667, 0.8333, 0.3671], ["Ga", 0.0, 0.0, 0.3671], ["Ga", 0.1667, 0.3333, 0.3671], ["Ga", 0.3333, 0.6667, 0.3671], ["Ga", 0.3333, 0.1667, 0.3671], ["Ga", 0.5, 0.5, 0.3671], ["Ga", 0.6667, 0.8333, 0.3671], ["Ga", 0.5, 0.0, 0.3671], ["Ga", 0.6667, 0.3333, 0.3671], ["Ga", 0.8333, 0.6667, 0.3671], ["Ga", 0.8333, 0.1667, 0.3671], ["N", 0.1667, 0.6667, 0.3538], ["N", 0.3333, 1.0, 0.3538], ["N", 0.1667, 0.1667, 0.3538], ["N", 0.3333, 0.5, 0.3538], ["N", 0.5, 0.8333, 0.3538], ["N", 0.5, 0.3333, 0.3538], ["N", 0.6667, 0.6667, 0.3538], ["N", 0.8333, 1.0, 0.3538], ["N", 0.6667, 0.1667, 0.3538], ["N", 0.8333, 0.5, 0.3538], ["N", 0.0, 0.8333, 0.3538], ["N", 1.0, 0.3333, 0.3538], ["H", 0.3333, 1.0, 0.3326], ["H", 0.1667, 0.1667, 0.3326], ["H", 0.3333, 0.5, 0.3326], ["H", 0.5, 0.8333, 0.3326], ["H", 0.6667, 0.6667, 0.3326], ["H", 0.6667, 0.1667, 0.3326], ["H", 0.8333, 0.5, 0.3326], ["H", 0.0, 0.8333, 0.3326], ["H", 1.0, 0.3333, 0.3326], ["Ga", 0.0002, 0.5035, 0.0005], ["Ga", 0.1696, 0.8354, 0.0004], ["Ga", 0.0035, 0.0069, 0.999], ["Ga", 0.1679, 0.3393, 0.0032], ["Ga", 0.3373, 0.6704, 0.0002], ["Ga", 0.3297, 0.1709, 0.003], ["Ga", 0.4991, 0.5015, 0.9983], ["Ga", 0.6773, 0.8416, 0.9994], ["Ga", 0.5016, 0.006, 0.0004], ["Ga", 0.6655, 0.3325, 0.0013], ["Ga", 0.8312, 0.6664, 0.0004], ["Ga", 0.8335, 0.1694, 0.0014], ["N", 0.1687, 0.6671, 0.0132], ["N", 0.3346, 0.0046, 0.0137], ["N", 0.1651, 0.1693, 0.0153], ["N", 0.3378, 0.5063, 0.0138], ["N", 0.5059, 0.8394, 0.0116], ["N", 0.5002, 0.3359, 0.0133], ["N", 0.6663, 0.6699, 0.0125], ["N", 0.838, 0.0045, 0.0142], ["N", 0.6663, 0.1685, 0.0147], ["N", 0.8329, 0.5012, 0.0139], ["N", 0.9999, 0.8356, 0.0118], ["N", 0.9987, 0.338, 0.0137], ["Ga", 0.167, 0.6663, 0.054], ["Ga", 0.3338, 0.0005, 0.0543], ["Ga", 0.1657, 0.1661, 0.055], ["Ga", 0.335, 0.5013, 0.0542], ["Ga", 0.5015, 0.8344, 0.0534], ["Ga", 0.5004, 0.3343, 0.0541], ["Ga", 0.6663, 0.667, 0.0535], ["Ga", 0.8342, 0.0003, 0.0542], ["Ga", 0.6666, 0.1668, 0.0546], ["Ga", 0.8334, 0.5002, 0.0543], ["Ga", 0.9998, 0.834, 0.0534], ["Ga", 0.9994, 0.3339, 0.0544], ["N", 0.0, 0.5, 0.0673], ["N", 0.1667, 0.8333, 0.0673], ["N", 0.0, 0.0, 0.0673], ["N", 0.1667, 0.3333, 0.0673], ["N", 0.3333, 0.6667, 0.0673], ["N", 0.3333, 0.1667, 0.0673], ["N", 0.5, 0.5, 0.0673], ["N", 0.6667, 0.8333, 0.0673], ["N", 0.5, 0.0, 0.0673], ["N", 0.6667, 0.3333, 0.0673], ["N", 0.8333, 0.6667, 0.0673], ["N", 0.8333, 0.1667, 0.0673], ["Ga", 0.0, 0.5, 0.1079], ["Ga", 0.1667, 0.8333, 0.1079], ["Ga", 0.0, 0.0, 0.1079], ["Ga", 0.1667, 0.3333, 0.1079], ["Ga", 0.3333, 0.6667, 0.1079], ["Ga", 0.3333, 0.1667, 0.1079], ["Ga", 0.5, 0.5, 0.1079], ["Ga", 0.6667, 0.8333, 0.1079], ["Ga", 0.5, 0.0, 0.1079], ["Ga", 0.6667, 0.3333, 0.1079], ["Ga", 0.8333, 0.6667, 0.1079], ["Ga", 0.8333, 0.1667, 0.1079], ["N", 0.1667, 0.6667, 0.1212], ["N", 0.3333, 1.0, 0.1212], ["N", 0.1667, 0.1667, 0.1212], ["N", 0.3333, 0.5, 0.1212], ["N", 0.5, 0.8333, 0.1212], ["N", 0.5, 0.3333, 0.1212], ["N", 0.6667, 0.6667, 0.1212], ["N", 0.8333, 1.0, 0.1212], ["N", 0.6667, 0.1667, 0.1212], ["N", 0.8333, 0.5, 0.1212], ["N", 0.0, 0.8333, 0.1212], ["N", 1.0, 0.3333, 0.1212], ["Ga", 0.1667, 0.6667, 0.1619], ["Ga", 0.3333, 1.0, 0.1619], ["Ga", 0.1667, 0.1667, 0.1619], ["Ga", 0.3333, 0.5, 0.1619], ["Ga", 0.5, 0.8333, 0.1619], ["Ga", 0.5, 0.3333, 0.1619], ["Ga", 0.6667, 0.6667, 0.1619], ["Ga", 0.8333, 1.0, 0.1619], ["Ga", 0.6667, 0.1667, 0.1619], ["Ga", 0.8333, 0.5, 0.1619], ["Ga", 0.0, 0.8333, 0.1619], ["Ga", 1.0, 0.3333, 0.1619], ["N", 0.0, 0.5, 0.1752], ["N", 0.1667, 0.8333, 0.1752], ["N", 0.0, 0.0, 0.1752], ["N", 0.1667, 0.3333, 0.1752], ["N", 0.3333, 0.6667, 0.1752], ["N", 0.3333, 0.1667, 0.1752], ["N", 0.5, 0.5, 0.1752], ["N", 0.6667, 0.8333, 0.1752], ["N", 0.5, 0.0, 0.1752], ["N", 0.6667, 0.3333, 0.1752], ["N", 0.8333, 0.6667, 0.1752], ["N", 0.8333, 0.1667, 0.1752], ["Ga", 0.0, 0.5, 0.2158], ["Ga", 0.1667, 0.8333, 0.2158], ["Ga", 0.0, 0.0, 0.2158], ["Ga", 0.1667, 0.3333, 0.2158], ["Ga", 0.3333, 0.6667, 0.2158], ["Ga", 0.3333, 0.1667, 0.2158], ["Ga", 0.5, 0.5, 0.2158], ["Ga", 0.6667, 0.8333, 0.2158], ["Ga", 0.5, 0.0, 0.2158], ["Ga", 0.6667, 0.3333, 0.2158], ["Ga", 0.8333, 0.6667, 0.2158], ["Ga", 0.8333, 0.1667, 0.2158], ["N", 0.1667, 0.6667, 0.2291], ["N", 0.3333, 1.0, 0.2291], ["N", 0.1667, 0.1667, 0.2291], ["N", 0.3333, 0.5, 0.2291], ["N", 0.5, 0.8333, 0.2291], ["N", 0.5, 0.3333, 0.2291], ["N", 0.6667, 0.6667, 0.2291], ["N", 0.8333, 1.0, 0.2291], ["N", 0.6667, 0.1667, 0.2291], ["N", 0.8333, 0.5, 0.2291], ["N", 0.0, 0.8333, 0.2291], ["N", 1.0, 0.3333, 0.2291], ["H", 0.3333, 1.0, 0.2503], ["H", 0.1667, 0.1667, 0.2503], ["H", 0.3333, 0.5, 0.2503], ["H", 0.5, 0.8333, 0.2503], ["H", 0.6667, 0.6667, 0.2503], ["H", 0.6667, 0.1667, 0.2503], ["H", 0.8333, 0.5, 0.2503], ["H", 0.0, 0.8333, 0.2503], ["H", 1.0, 0.3333, 0.2503], ["Si", 0.5396, 0.0958, 0.6928], ["O", 0.2532, 0.9545, 0.8735], ["O", 0.8084, 0.6238, 0.9617], ["N", 0.7893, 0.6533, 0.6214], ["N", 0.2877, 0.2598, 0.7613], ["Si", 0.849, 0.0294, 0.9483], ["Si", 0.1323, 0.4329, 0.8127], ["O", 0.858, 0.4015, 0.7481], ["N", 0.4565, 0.8166, 0.863], ["N", 0.3837, 0.5468, 0.6689], ["O", 0.2205, 0.7017, 0.6645], ["Mg", 0.0384, 0.8304, 0.7991], ["N", 0.2564, 0.3891, 0.8114], ["Mg", 0.721, 0.6941, 0.7386], ["O", 0.0453, 0.2873, 0.8755], ["O", 0.0497, 0.1816, 0.7189], ["Mg", 0.3209, 0.014, 0.9456], ["N", 0.3499, 0.6378, 0.6197], ["O", 0.6333, 0.4778, 0.665], ["Mg", 0.8922, 0.2384, 0.9051], ["O", 0.2039, 0.8421, 0.9637], ["N", 0.2339, 0.8242, 0.8117], ["N", 0.9007, 0.6769, 0.7339], ["Mg", 0.6754, 0.0081, 0.8896], ["Mg", 0.1003, 0.699, 0.9374], ["N", 0.4179, 0.807, 0.7664], ["Si", 0.1324, 0.6453, 0.8103], ["O", 0.8108, 0.8008, 0.671], ["O", 0.7373, 0.862, 0.9606], ["O", 0.5936, 0.3119, 0.7446], ["O", 0.6413, 0.7946, 0.7557], ["O", 0.4494, 0.5638, 0.8703], ["Si", 0.3273, 0.8843, 0.7794], ["Si", 0.1698, 0.2045, 0.951], ["O", 0.023, 0.528, 0.6249], ["Mg", 0.3779, 0.3878, 0.8907], ["Si", 0.5314, 0.7292, 0.879], ["Mg", 0.0959, 0.1488, 0.8866], ["Si", 0.3671, 0.1235, 0.8817], ["O", 0.0779, 0.8455, 0.9167], ["Si", 0.0948, 0.679, 0.643], ["Mg", 0.2113, 0.8277, 0.697], ["Mg", 0.8137, 0.6283, 0.6815], ["O", 0.8166, 0.1755, 0.6213], ["O", 0.7403, 0.485, 0.8664], ["N", 0.1792, 0.5666, 0.8366], ["O", 0.4235, 0.9291, 0.6967], ["O", 0.5231, 0.0374, 0.6193], ["Mg", 0.0052, 0.3422, 0.6364], ["Mg", 0.8841, 0.6313, 0.8438], ["N", 0.1105, 0.5196, 0.7851], ["Si", 0.376, 0.7028, 0.9296], ["O", 0.762, 0.6857, 0.9062], ["Si", 0.3536, 0.5042, 0.6349], ["Mg", 0.4012, 0.9786, 0.8351], ["Si", 0.9329, 0.2154, 0.8503], ["N", 0.4407, 0.0622, 0.789], ["O", 0.3489, 0.6194, 0.7175], ["N", 0.8614, 0.0372, 0.9132], ["Mg", 0.6796, 0.2837, 0.853], ["Si", 0.0575, 0.8314, 0.7425], ["O", 0.6343, 0.3583, 0.6195], ["N", 0.0121, 0.0518, 0.9595], ["O", 0.8973, 0.81, 0.8305], ["O", 0.1358, 0.8076, 0.621], ["Mg", 0.9467, 0.8295, 0.6406], ["N", 0.5234, 0.7376, 0.9147], ["Si", 0.3174, 0.394, 0.7793], ["Si", 0.0125, 0.1802, 0.6873], ["O", 0.9771, 0.5215, 0.9608], ["Si", 0.6693, 0.1666, 0.9491], ["Mg", 0.8807, 0.4037, 0.7906], ["Mg", 0.6357, 0.6655, 0.9402], ["Mg", 0.4237, 0.7687, 0.6523], ["Mg", 0.2339, 0.6972, 0.8689], ["O", 0.6909, 0.2935, 0.8129], ["O", 0.465, 0.192, 0.6889], ["O", 0.4927, 0.4901, 0.6205], ["Mg", 0.3808, 0.5708, 0.8326], ["O", 0.0805, 0.5851, 0.7175], ["O", 0.0473, 0.7075, 0.8692], ["N", 0.1866, 0.8105, 0.757], ["N", 0.644, 0.9028, 0.6437], ["O", 0.5101, 0.4948, 0.9607], ["N", 0.6455, 0.1519, 0.664], ["Mg", 0.8156, 0.2757, 0.6879], ["O", 0.4902, 0.1459, 0.8611], ["O", 0.57, 0.5608, 0.7133], ["O", 0.9686, 0.3037, 0.8213], ["O", 0.0359, 0.0281, 0.621], ["N", 0.5375, 0.7338, 0.8123], ["O", 0.3144, 0.1685, 0.6252], ["N", 0.6104, 0.0205, 0.8238], ["Mg", 0.2271, 0.6397, 0.7487], ["Mg", 0.9117, 0.8745, 0.9181], ["Mg", 0.5743, 0.3835, 0.7039], ["O", 0.9649, 0.6134, 0.8101], ["O", 0.1759, 0.3379, 0.9657], ["O", 0.289, 0.2071, 0.8719], ["Mg", 0.549, 0.8932, 0.7293], ["O", 0.9312, 0.0681, 0.8437], ["O", 0.2111, 0.2502, 0.9191], ["Si", 0.6639, 0.0637, 0.6376], ["O", 0.794, 0.1968, 0.8664], ["Si", 0.7306, 0.8884, 0.6721], ["N", 0.0126, 0.3283, 0.6772], ["O", 0.3019, 0.1758, 0.9631], ["Si", 0.472, 0.6172, 0.6988], ["O", 0.2449, 0.6891, 0.9127], ["O", 0.5962, 0.7975, 0.6956], ["O", 0.8284, 0.4944, 0.9171], ["O", 0.6859, 0.1609, 0.916], ["O", 0.7207, 0.1771, 0.7725], ["O", 0.1237, 0.1515, 0.6674], ["Si", 0.8195, 0.4881, 0.951], ["O", 0.1279, 0.934, 0.7157], ["O", 0.3553, 0.6792, 0.9616], ["N", 0.1972, 0.3374, 0.6242], ["Si", 0.5101, 0.7299, 0.7775], ["Si", 0.5779, 0.865, 0.8344], ["Si", 0.8654, 0.9029, 0.8518], ["N", 0.6813, 0.3265, 0.9605], ["Si", 0.72, 0.5259, 0.8978], ["O", 0.9985, 0.7082, 0.6646], ["Mg", 0.4275, 0.206, 0.7661], ["O", 0.4007, 0.1364, 0.9145], ["O", 0.8053, 0.4528, 0.7], ["N", 0.8003, 0.1422, 0.9628], ["O", 0.0198, 0.9199, 0.7653], ["N", 0.6617, 0.1348, 0.7188], ["Mg", 0.4897, 0.3225, 0.9422], ["Mg", 0.1281, 0.1003, 0.7405], ["Si", 0.6504, 0.5068, 0.6323], ["Si", 0.7005, 0.2507, 0.7443], ["Si", 0.0919, 0.8538, 0.8833], ["Mg", 0.1824, 0.5193, 0.6897], ["O", 0.8473, 0.046, 0.6823], ["O", 0.5115, 0.048, 0.9613], ["O", 0.5584, 0.429, 0.9076], ["O", 0.9915, 0.9278, 0.8771], ["Mg", 0.5028, 0.2056, 0.6456], ["N", 0.6953, 0.8485, 0.862], ["Si", 0.918, 0.536, 0.7252], ["Si", 0.1708, 0.1725, 0.6352], ["Si", 0.6135, 0.1308, 0.7995], ["O", 0.4248, 0.5547, 0.7703]]}, "structure_after_r2scan": {"lattice_angstrom": [[9.567, 5.524, 0.0], [-9.567, 5.524, 0.0], [0.0, 0.0, 48.131]], "sites_fractional": [["Ga", 0.0026, 0.5043, 0.5836], ["Ga", 0.1628, 0.8261, 0.5835], ["Ga", 0.0001, 0.9979, 0.5818], ["Ga", 0.1727, 0.3319, 0.5827], ["Ga", 0.3363, 0.6607, 0.5846], ["Ga", 0.3315, 0.1649, 0.5836], ["Ga", 0.4977, 0.4994, 0.5804], ["Ga", 0.6614, 0.8337, 0.5899], ["Ga", 0.4979, 0.9981, 0.5804], ["Ga", 0.6649, 0.332, 0.5814], ["Ga", 0.824, 0.6596, 0.5833], ["Ga", 0.8311, 0.1656, 0.5806], ["N", 0.17, 0.6652, 0.5698], ["N", 0.3281, 0.9968, 0.5705], ["N", 0.1666, 0.1636, 0.5689], ["N", 0.3316, 0.495, 0.5678], ["N", 0.5013, 0.8321, 0.5705], ["N", 0.4958, 0.3296, 0.5688], ["N", 0.6613, 0.6715, 0.5701], ["N", 0.83, 0.9954, 0.5711], ["N", 0.6656, 0.1674, 0.568], ["N", 0.8345, 0.4968, 0.5692], ["N", 0.9963, 0.828, 0.5702], ["N", 0.0029, 0.3347, 0.5711], ["Ga", 0.1679, 0.6666, 0.5295], ["Ga", 0.3321, 0.9996, 0.5293], ["Ga", 0.1672, 0.1668, 0.5288], ["Ga", 0.3331, 0.4998, 0.5284], ["Ga", 0.5012, 0.832, 0.53], ["Ga", 0.4989, 0.3327, 0.5286], ["Ga", 0.6661, 0.669, 0.5297], ["Ga", 0.8314, 0.9973, 0.5298], ["Ga", 0.6666, 0.1673, 0.5282], ["Ga", 0.8341, 0.5, 0.529], ["Ga", 0.9995, 0.8322, 0.5295], ["Ga", 0.0012, 0.3346, 0.5295], ["N", 0.0, 0.5, 0.5157], ["N", 0.1667, 0.8333, 0.5157], ["N", 0.0, 0.0, 0.5157], ["N", 0.1667, 0.3333, 0.5157], ["N", 0.3333, 0.6667, 0.5157], ["N", 0.3333, 0.1667, 0.5157], ["N", 0.5, 0.5, 0.5157], ["N", 0.6667, 0.8333, 0.5157], ["N", 0.5, 0.0, 0.5157], ["N", 0.6667, 0.3333, 0.5157], ["N", 0.8333, 0.6667, 0.5157], ["N", 0.8333, 0.1667, 0.5157], ["Ga", 0.0, 0.5, 0.475], ["Ga", 0.1667, 0.8333, 0.475], ["Ga", 0.0, 0.0, 0.475], ["Ga", 0.1667, 0.3333, 0.475], ["Ga", 0.3333, 0.6667, 0.475], ["Ga", 0.3333, 0.1667, 0.475], ["Ga", 0.5, 0.5, 0.475], ["Ga", 0.6667, 0.8333, 0.475], ["Ga", 0.5, 0.0, 0.475], ["Ga", 0.6667, 0.3333, 0.475], ["Ga", 0.8333, 0.6667, 0.475], ["Ga", 0.8333, 0.1667, 0.475], ["N", 0.1667, 0.6667, 0.4617], ["N", 0.3333, 1.0, 0.4617], ["N", 0.1667, 0.1667, 0.4617], ["N", 0.3333, 0.5, 0.4617], ["N", 0.5, 0.8333, 0.4617], ["N", 0.5, 0.3333, 0.4617], ["N", 0.6667, 0.6667, 0.4617], ["N", 0.8333, 1.0, 0.4617], ["N", 0.6667, 0.1667, 0.4617], ["N", 0.8333, 0.5, 0.4617], ["N", 0.0, 0.8333, 0.4617], ["N", 1.0, 0.3333, 0.4617], ["Ga", 0.1667, 0.6667, 0.4211], ["Ga", 0.3333, 1.0, 0.4211], ["Ga", 0.1667, 0.1667, 0.4211], ["Ga", 0.3333, 0.5, 0.4211], ["Ga", 0.5, 0.8333, 0.4211], ["Ga", 0.5, 0.3333, 0.4211], ["Ga", 0.6667, 0.6667, 0.4211], ["Ga", 0.8333, 1.0, 0.4211], ["Ga", 0.6667, 0.1667, 0.4211], ["Ga", 0.8333, 0.5, 0.4211], ["Ga", 0.0, 0.8333, 0.4211], ["Ga", 1.0, 0.3333, 0.4211], ["N", 0.0, 0.5, 0.4078], ["N", 0.1667, 0.8333, 0.4078], ["N", 0.0, 0.0, 0.4078], ["N", 0.1667, 0.3333, 0.4078], ["N", 0.3333, 0.6667, 0.4078], ["N", 0.3333, 0.1667, 0.4078], ["N", 0.5, 0.5, 0.4078], ["N", 0.6667, 0.8333, 0.4078], ["N", 0.5, 0.0, 0.4078], ["N", 0.6667, 0.3333, 0.4078], ["N", 0.8333, 0.6667, 0.4078], ["N", 0.8333, 0.1667, 0.4078], ["Ga", 0.0, 0.5, 0.3671], ["Ga", 0.1667, 0.8333, 0.3671], ["Ga", 0.0, 0.0, 0.3671], ["Ga", 0.1667, 0.3333, 0.3671], ["Ga", 0.3333, 0.6667, 0.3671], ["Ga", 0.3333, 0.1667, 0.3671], ["Ga", 0.5, 0.5, 0.3671], ["Ga", 0.6667, 0.8333, 0.3671], ["Ga", 0.5, 0.0, 0.3671], ["Ga", 0.6667, 0.3333, 0.3671], ["Ga", 0.8333, 0.6667, 0.3671], ["Ga", 0.8333, 0.1667, 0.3671], ["N", 0.1667, 0.6667, 0.3538], ["N", 0.3333, 1.0, 0.3538], ["N", 0.1667, 0.1667, 0.3538], ["N", 0.3333, 0.5, 0.3538], ["N", 0.5, 0.8333, 0.3538], ["N", 0.5, 0.3333, 0.3538], ["N", 0.6667, 0.6667, 0.3538], ["N", 0.8333, 1.0, 0.3538], ["N", 0.6667, 0.1667, 0.3538], ["N", 0.8333, 0.5, 0.3538], ["N", 0.0, 0.8333, 0.3538], ["N", 1.0, 0.3333, 0.3538], ["H", 0.3333, 1.0, 0.3326], ["H", 0.1667, 0.1667, 0.3326], ["H", 0.3333, 0.5, 0.3326], ["H", 0.5, 0.8333, 0.3326], ["H", 0.6667, 0.6667, 0.3326], ["H", 0.6667, 0.1667, 0.3326], ["H", 0.8333, 0.5, 0.3326], ["H", 0.0, 0.8333, 0.3326], ["H", 1.0, 0.3333, 0.3326], ["Ga", 0.9998, 0.4996, 0.9998], ["Ga", 0.1669, 0.8299, 0.0], ["Ga", 0.0053, 0.0047, 0.0002], ["Ga", 0.1689, 0.3363, 0.0026], ["Ga", 0.3365, 0.6662, 0.9999], ["Ga", 0.3303, 0.1671, 0.0031], ["Ga", 0.4992, 0.4977, 0.9985], ["Ga", 0.6786, 0.8375, 0.999], ["Ga", 0.5021, 0.0013, 0.0005], ["Ga", 0.666, 0.3267, 0.0006], ["Ga", 0.8306, 0.6614, 0.9995], ["Ga", 0.8333, 0.1637, 0.9998], ["N", 0.168, 0.6632, 0.0131], ["N", 0.334, 0.9995, 0.0134], ["N", 0.168, 0.1684, 0.0158], ["N", 0.3382, 0.5034, 0.0139], ["N", 0.5061, 0.8349, 0.0115], ["N", 0.5017, 0.3321, 0.0132], ["N", 0.667, 0.6661, 0.0125], ["N", 0.8374, 0.001, 0.0143], ["N", 0.6676, 0.1641, 0.0144], ["N", 0.8325, 0.4967, 0.0136], ["N", 0.9985, 0.8307, 0.0121], ["N", 0.9983, 0.3336, 0.0129], ["Ga", 0.1667, 0.6658, 0.0538], ["Ga", 0.3336, 0.9998, 0.0541], ["Ga", 0.1662, 0.1665, 0.0552], ["Ga", 0.3348, 0.501, 0.0541], ["Ga", 0.5015, 0.8338, 0.0532], ["Ga", 0.5008, 0.334, 0.0539], ["Ga", 0.6666, 0.6668, 0.0533], ["Ga", 0.8338, 0.0002, 0.0541], ["Ga", 0.6671, 0.1666, 0.0543], ["Ga", 0.8333, 0.4997, 0.054], ["Ga", 0.9994, 0.8331, 0.0533], ["Ga", 0.999, 0.3332, 0.0538], ["N", 0.0, 0.5, 0.0673], ["N", 0.1667, 0.8333, 0.0673], ["N", 0.0, 0.0, 0.0673], ["N", 0.1667, 0.3333, 0.0673], ["N", 0.3333, 0.6667, 0.0673], ["N", 0.3333, 0.1667, 0.0673], ["N", 0.5, 0.5, 0.0673], ["N", 0.6667, 0.8333, 0.0673], ["N", 0.5, 0.0, 0.0673], ["N", 0.6667, 0.3333, 0.0673], ["N", 0.8333, 0.6667, 0.0673], ["N", 0.8333, 0.1667, 0.0673], ["Ga", 0.0, 0.5, 0.1079], ["Ga", 0.1667, 0.8333, 0.1079], ["Ga", 0.0, 0.0, 0.1079], ["Ga", 0.1667, 0.3333, 0.1079], ["Ga", 0.3333, 0.6667, 0.1079], ["Ga", 0.3333, 0.1667, 0.1079], ["Ga", 0.5, 0.5, 0.1079], ["Ga", 0.6667, 0.8333, 0.1079], ["Ga", 0.5, 0.0, 0.1079], ["Ga", 0.6667, 0.3333, 0.1079], ["Ga", 0.8333, 0.6667, 0.1079], ["Ga", 0.8333, 0.1667, 0.1079], ["N", 0.1667, 0.6667, 0.1212], ["N", 0.3333, 1.0, 0.1212], ["N", 0.1667, 0.1667, 0.1212], ["N", 0.3333, 0.5, 0.1212], ["N", 0.5, 0.8333, 0.1212], ["N", 0.5, 0.3333, 0.1212], ["N", 0.6667, 0.6667, 0.1212], ["N", 0.8333, 1.0, 0.1212], ["N", 0.6667, 0.1667, 0.1212], ["N", 0.8333, 0.5, 0.1212], ["N", 0.0, 0.8333, 0.1212], ["N", 1.0, 0.3333, 0.1212], ["Ga", 0.1667, 0.6667, 0.1619], ["Ga", 0.3333, 1.0, 0.1619], ["Ga", 0.1667, 0.1667, 0.1619], ["Ga", 0.3333, 0.5, 0.1619], ["Ga", 0.5, 0.8333, 0.1619], ["Ga", 0.5, 0.3333, 0.1619], ["Ga", 0.6667, 0.6667, 0.1619], ["Ga", 0.8333, 1.0, 0.1619], ["Ga", 0.6667, 0.1667, 0.1619], ["Ga", 0.8333, 0.5, 0.1619], ["Ga", 0.0, 0.8333, 0.1619], ["Ga", 1.0, 0.3333, 0.1619], ["N", 0.0, 0.5, 0.1752], ["N", 0.1667, 0.8333, 0.1752], ["N", 0.0, 0.0, 0.1752], ["N", 0.1667, 0.3333, 0.1752], ["N", 0.3333, 0.6667, 0.1752], ["N", 0.3333, 0.1667, 0.1752], ["N", 0.5, 0.5, 0.1752], ["N", 0.6667, 0.8333, 0.1752], ["N", 0.5, 0.0, 0.1752], ["N", 0.6667, 0.3333, 0.1752], ["N", 0.8333, 0.6667, 0.1752], ["N", 0.8333, 0.1667, 0.1752], ["Ga", 0.0, 0.5, 0.2158], ["Ga", 0.1667, 0.8333, 0.2158], ["Ga", 0.0, 0.0, 0.2158], ["Ga", 0.1667, 0.3333, 0.2158], ["Ga", 0.3333, 0.6667, 0.2158], ["Ga", 0.3333, 0.1667, 0.2158], ["Ga", 0.5, 0.5, 0.2158], ["Ga", 0.6667, 0.8333, 0.2158], ["Ga", 0.5, 0.0, 0.2158], ["Ga", 0.6667, 0.3333, 0.2158], ["Ga", 0.8333, 0.6667, 0.2158], ["Ga", 0.8333, 0.1667, 0.2158], ["N", 0.1667, 0.6667, 0.2291], ["N", 0.3333, 1.0, 0.2291], ["N", 0.1667, 0.1667, 0.2291], ["N", 0.3333, 0.5, 0.2291], ["N", 0.5, 0.8333, 0.2291], ["N", 0.5, 0.3333, 0.2291], ["N", 0.6667, 0.6667, 0.2291], ["N", 0.8333, 1.0, 0.2291], ["N", 0.6667, 0.1667, 0.2291], ["N", 0.8333, 0.5, 0.2291], ["N", 0.0, 0.8333, 0.2291], ["N", 1.0, 0.3333, 0.2291], ["H", 0.3333, 1.0, 0.2503], ["H", 0.1667, 0.1667, 0.2503], ["H", 0.3333, 0.5, 0.2503], ["H", 0.5, 0.8333, 0.2503], ["H", 0.6667, 0.6667, 0.2503], ["H", 0.6667, 0.1667, 0.2503], ["H", 0.8333, 0.5, 0.2503], ["H", 0.0, 0.8333, 0.2503], ["H", 1.0, 0.3333, 0.2503], ["Si", 0.5363, 0.0668, 0.6902], ["O", 0.2382, 0.934, 0.8683], ["O", 0.8045, 0.6106, 0.9612], ["N", 0.7887, 0.6357, 0.6206], ["N", 0.2712, 0.2302, 0.7582], ["Si", 0.8583, 0.018, 0.9481], ["Si", 0.1205, 0.4048, 0.8107], ["O", 0.84, 0.3639, 0.7471], ["N", 0.4418, 0.7934, 0.863], ["N", 0.3648, 0.5029, 0.6694], ["O", 0.2111, 0.6726, 0.6651], ["Mg", 0.0136, 0.7961, 0.7976], ["N", 0.2418, 0.3569, 0.8095], ["Mg", 0.7173, 0.6664, 0.7385], ["O", 0.0217, 0.2438, 0.8724], ["O", 0.0165, 0.1358, 0.7167], ["Mg", 0.3198, 0.0026, 0.9469], ["N", 0.3575, 0.6299, 0.6211], ["O", 0.6332, 0.4623, 0.6644], ["Mg", 0.8566, 0.1787, 0.9008], ["O", 0.1885, 0.8312, 0.963], ["N", 0.2057, 0.7914, 0.8057], ["N", 0.8932, 0.643, 0.7314], ["Mg", 0.5849, 0.0152, 0.875], ["Mg", 0.0944, 0.6875, 0.936], ["N", 0.4071, 0.7783, 0.7652], ["Si", 0.1136, 0.6127, 0.8079], ["O", 0.8128, 0.7805, 0.6681], ["O", 0.7405, 0.8519, 0.9607], ["O", 0.5779, 0.2766, 0.7422], ["O", 0.6277, 0.7603, 0.7541], ["O", 0.435, 0.5413, 0.8697], ["Si", 0.3121, 0.8542, 0.775], ["Si", 0.1732, 0.1991, 0.9516], ["O", 0.0239, 0.513, 0.6237], ["Mg", 0.3678, 0.3678, 0.8909], ["Si", 0.5217, 0.7085, 0.879], ["Mg", 0.0832, 0.1251, 0.8894], ["Si", 0.3521, 0.0967, 0.8804], ["O", 0.0632, 0.8211, 0.9127], ["Si", 0.0915, 0.6581, 0.643], ["Mg", 0.2112, 0.8093, 0.6979], ["Mg", 0.8121, 0.6086, 0.6819], ["O", 0.8185, 0.174, 0.6191], ["O", 0.7273, 0.4647, 0.8654], ["N", 0.1683, 0.5407, 0.8343], ["O", 0.4181, 0.8989, 0.691], ["O", 0.5249, 0.0276, 0.6179], ["Mg", 0.004, 0.3275, 0.6354], ["Mg", 0.8695, 0.6054, 0.8419], ["N", 0.097, 0.49, 0.7829], ["Si", 0.3626, 0.6779, 0.9293], ["O", 0.7406, 0.6583, 0.9051], ["Si", 0.3496, 0.4862, 0.6348], ["Mg", 0.3656, 0.9446, 0.8297], ["Si", 0.912, 0.1814, 0.8468], ["N", 0.4219, 0.0309, 0.7868], ["O", 0.3657, 0.6251, 0.715], ["N", 0.8858, 0.0227, 0.9138], ["Mg", 0.6679, 0.2754, 0.8501], ["Si", 0.0475, 0.8009, 0.739], ["O", 0.6318, 0.3414, 0.619], ["N", 0.0191, 0.0536, 0.9622], ["O", 0.8757, 0.7775, 0.8273], ["O", 0.1347, 0.7921, 0.6217], ["Mg", 0.9536, 0.8091, 0.6395], ["N", 0.5076, 0.7054, 0.9149], ["Si", 0.3006, 0.3621, 0.7772], ["Si", 0.0038, 0.1535, 0.6846], ["O", 0.9738, 0.5113, 0.9603], ["Si", 0.6646, 0.1493, 0.9476], ["Mg", 0.8656, 0.3661, 0.7889], ["Mg", 0.6318, 0.6572, 0.9404], ["Mg", 0.4165, 0.7561, 0.6557], ["Mg", 0.2187, 0.6611, 0.8683], ["O", 0.6692, 0.2626, 0.8107], ["O", 0.4644, 0.1649, 0.6856], ["O", 0.4917, 0.4767, 0.6204], ["Mg", 0.3685, 0.5374, 0.8313], ["O", 0.0675, 0.5372, 0.7175], ["O", 0.0377, 0.6831, 0.8658], ["N", 0.1939, 0.7928, 0.7478], ["N", 0.6661, 0.8897, 0.6322], ["O", 0.511, 0.4874, 0.9611], ["N", 0.647, 0.1195, 0.6627], ["Mg", 0.8117, 0.2452, 0.6876], ["O", 0.4862, 0.1189, 0.8622], ["O", 0.5737, 0.5483, 0.7108], ["O", 0.9543, 0.277, 0.8187], ["O", 0.0368, 0.0146, 0.6202], ["N", 0.5214, 0.7027, 0.8108], ["O", 0.3142, 0.156, 0.6241], ["N", 0.5827, 0.9884, 0.8241], ["Mg", 0.2192, 0.6093, 0.7468], ["Mg", 0.8938, 0.8448, 0.9128], ["Mg", 0.5703, 0.3579, 0.7013], ["O", 0.9443, 0.5754, 0.8086], ["O", 0.1882, 0.3382, 0.9654], ["O", 0.2814, 0.1871, 0.8714], ["Mg", 0.5237, 0.8488, 0.7266], ["O", 0.8974, 0.0314, 0.8378], ["O", 0.2135, 0.2402, 0.9194], ["Si", 0.6705, 0.0512, 0.634], ["O", 0.7757, 0.1765, 0.8624], ["Si", 0.7325, 0.8655, 0.6644], ["N", 0.0075, 0.3035, 0.6757], ["O", 0.3064, 0.1699, 0.9633], ["Si", 0.4713, 0.5962, 0.6954], ["O", 0.2313, 0.6631, 0.912], ["O", 0.5833, 0.7726, 0.6843], ["O", 0.8207, 0.4796, 0.9163], ["O", 0.667, 0.1312, 0.9143], ["O", 0.7024, 0.1407, 0.7718], ["O", 0.1268, 0.1357, 0.6667], ["Si", 0.816, 0.4752, 0.9503], ["O", 0.1057, 0.9064, 0.7124], ["O", 0.3427, 0.669, 0.9615], ["N", 0.1947, 0.3227, 0.6229], ["Si", 0.4963, 0.6993, 0.776], ["Si", 0.559, 0.8319, 0.8333], ["Si", 0.8441, 0.8725, 0.8484], ["N", 0.6791, 0.3127, 0.9596], ["Si", 0.7061, 0.5011, 0.8972], ["O", 0.9924, 0.6823, 0.6642], ["Mg", 0.4098, 0.1745, 0.7631], ["O", 0.3789, 0.0942, 0.9128], ["O", 0.796, 0.4188, 0.6985], ["N", 0.7977, 0.1278, 0.961], ["O", 0.0079, 0.8821, 0.7631], ["N", 0.6456, 0.0959, 0.7178], ["Mg", 0.489, 0.3159, 0.9436], ["Mg", 0.108, 0.0669, 0.7379], ["Si", 0.6491, 0.4905, 0.6318], ["Si", 0.6832, 0.2129, 0.743], ["Si", 0.0789, 0.8296, 0.8794], ["Mg", 0.1756, 0.491, 0.6884], ["O", 0.8414, 0.0235, 0.675], ["O", 0.5084, 0.0374, 0.9615], ["O", 0.5462, 0.3959, 0.9067], ["O", 0.9755, 0.8998, 0.8727], ["Mg", 0.5005, 0.1788, 0.6431], ["N", 0.6774, 0.8142, 0.8599], ["Si", 0.9074, 0.4978, 0.7239], ["Si", 0.1705, 0.1588, 0.6343], ["Si", 0.5931, 0.0986, 0.7983], ["O", 0.4058, 0.5236, 0.7682]]}, "definitions": "The barrier for holes is the channel's valence edge less the insulator's, and that for electrons is the insulator's conduction edge less the channel's. By our own rule, the glass's valence edge passes over one filled level for every 20 anions, which in oxides usually puts it 0.2 to 0.7 eV under the highest, and with nitrogen can put it further. Its conduction edge passes over up to as many empty levels that are spread over fewer than ten atoms.", "run_times": ["r²SCAN and HSE06 on the channel's crystal (4 atoms): 11 s on 16 vCPUs (Intel Xeon).", "melt, quench and vibrations of the glass with PET-MAD, 6 runs (129 atoms): 1,989 to 4,084 s each on 4 vCPUs (AMD EPYC).", "r²SCAN relaxation of the glass in the DFT code, 6 runs (129 atoms): 101 to 520 s each on 16 vCPUs (AMD EPYC, Intel Xeon).", "levels of the glass in the DFT code, once with HSE06 and twice with dielectric-dependent PBE0, 6 runs (129 atoms): 189 to 385 s each on 16 vCPUs (AMD EPYC, Intel Xeon).", "melt and quench of the insulator on the channel with PET-MAD, 10 runs (314 atoms): 998 to 2,123 s each on 16 vCPUs (AMD EPYC, Intel Xeon).", "r²SCAN relaxation of the stack in the DFT code, 10 runs (404 atoms): 343 to 2,618 s each on 16 vCPUs (AMD EPYC, Intel Xeon)."]}